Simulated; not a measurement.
{"formula": "La3Ir2B2N3", "space_group": "I4/mmm", "property": "orbital make-up of the electronic states", "method": {"name": "r²SCAN, with Löwdin's projections of the states", "program": "our DFT code", "known_error": "In our tests on 61 crystals, our DFT code and VASP agreed within 0.05 eV on a centre and 1 point on a share nine times in ten, but another choice of orbitals often changes a share by 10 to 60% of itself, and typically moves a centre by 0.1 eV, or by 0.3 for an early metal's d and 0.7 for a metal's p."}, "notes": ["Our DFT code projects the states on free atoms' orbitals, made orthogonal by Löwdin's method, and our own script averages over energy, so counts and shares are approximate.", "A shell's centre is the mean energy of the middle 80% of its filled states, over all its element's atoms, and its marks are the means around their 10% and 90% points. Its count includes its share of the bonds, so a formally empty shell has one too.", "What a shell has below the lowest energy that is counted, as in the 2s bands of N, O and F, is left out, so its count can be short.", "Energies are from the Fermi level, and states are counted down to −12 eV. A shell may have gaps between its marks, so its centre is a mean and needn't be a level. Weight in a distant band can pull a mark far out, and the centre too.", "Densities of states are of both spins, and are converged to about 5%, except beside narrow peaks and in dips. Those at the Fermi level are averaged over about 0.1 eV, so beside a steep edge they take in its tail.", "The rest of the states lies in shells that aren't named, such as most elements' outer s, or in no orbital, as between the atoms. Most metals' empty p shells aren't projected on, so their neighbours' counts and shares take in part of that weight.", "The d shell of La is wide enough to take in part of the neighbours' states, so its weight in the filled states and at the Fermi level can be too high.", "The f shell of La is empty in the free atom, so its count is mixed in from other states, and its weight in the filled states and at the Fermi level depends much on the projection.", "These states are calculated without spin–orbit coupling, which would split Ir 5d."], "values": {"filled_shells": {"La 5d": {"electrons_per_atom": 1.5, "centre_eV": -2.99, "lower_mark_eV": -5.9, "upper_mark_eV": -1.1}, "La 4f": {"electrons_per_atom": 0.2, "centre_eV": -2.43, "lower_mark_eV": -5.1, "upper_mark_eV": -1.0}, "Ir 5d": {"electrons_per_atom": 7.8, "centre_eV": -3.25, "lower_mark_eV": -6.5, "upper_mark_eV": -1.1}, "B 2p": {"electrons_per_atom": 2.1, "centre_eV": -4.87, "lower_mark_eV": -7.6, "upper_mark_eV": -1.5}, "N 2p": {"electrons_per_atom": 4.0, "centre_eV": -3.06, "lower_mark_eV": -5.5, "upper_mark_eV": -1.7}}, "states_at_the_fermi_level_per_eV_per_atom": 0.26, "mean_states_per_eV_per_atom_in_ranges_from_the_fermi_level": {"−1.5 to 0 eV": 0.29, "−0.3 to 0 eV": 0.2, "0 to 0.3 eV": 0.22, "0 to 1.5 eV": 0.27}, "shares_at_the_fermi_level_percent": {"La 5d": 31, "Ir 5d": 28, "B 2p": 20, "N 2p": 8, "La 4f": 4, "the rest": 8}, "states_at_the_fermi_level_per_eV_per_atom_of_its_element": {"La 5d": 0.27, "La 4f": 0.037, "Ir 5d": 0.36, "B 2p": 0.26, "N 2p": 0.068}}, "structure": {"cell": {"a": 3.851, "c": 20.398}, "sites": [["La", "2a", 0, 0, 0], ["La", "4e", 0, 0, 0.374], ["Ir", "4d", 0, 0.5, 0.25], ["B", "4e", 0, 0, 0.1959], ["N", "2b", 0, 0, 0.5], ["N", "4e", 0, 0, 0.1229]], "relaxed_in": "r²SCAN", "starting_structure": "a calculated one from the Alexandria database"}, "ground_state": {"method": "r²SCAN", "program": "our DFT code", "energy_above_hull_meV_per_atom": 0, "magnetic_order": "none"}, "notes_on_the_results": {"notes": ["Within 1.5 eV of the Fermi level the density of states, per eV and atom and averaged over about 0.1 eV, is highest (0.58) at the lower end of that range. Within 1.5 eV of the Fermi level it is lowest (0.15) at +0.30 eV."]}, "run_times": {"this_property": ["Our DFT code, r²SCAN single point with density of states (10 atoms, 9×9×9 k-mesh, 17×17×17 k-mesh for the density of states): 17 s on 16 vCPUs (AMD EPYC)."]}}